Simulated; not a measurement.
{"material": "SnS₂ on BiTeBr", "family": "stacked monolayers of unlike semiconductors", "design": {"first": "BiTeBr", "second": "SnS2"}, "what": "The band offsets of one monolayer on another. The barrier for an electron is the second sheet's conduction edge less the first's, and for a hole the first's valence edge less the second's. Where a sheet's two faces are of different elements, the one named last faces the other sheet. A polar sheet's free structure may be given either way up. No sheet's stability was tested. Structures are Cartesian, in Å.", "method": "The programs are VASP 6.6.1 (our patched build r9) and our DFT code, both without spin polarisation. Each free sheet is relaxed in r²SCAN+rVV10 in VASP, within its structure type, after a rough relaxation in PBEsol. Its band edges against the vacuum are from HSE06 in VASP, plus a shift by spin–orbit coupling. Its r²SCAN edges, which are given for comparison, are also VASP's, without the coupling. For BiTeBr, the spin–orbit shift is the difference between HSE06's bands with and without the coupling, in our DFT code. That sheet's bands are then interpolated onto a finer k-mesh, with the help of r²SCAN's bands with the coupling, also from our DFT code. The rise in the vacuum level across BiTeBr is from HSE06 in VASP, plus what the coupling adds to it in our DFT code's HSE06. For SnS₂, the spin–orbit shift is from r²SCAN in VASP. A slightly strained common cell gives the spacing, the binding and the dipole that joining makes, which is added to the offsets. The stack is relaxed in r²SCAN+rVV10 in VASP, with no dipole correction. Its binding and dipole are from single points in r²SCAN+rVV10 in our DFT code, with a dipole correction and without spin–orbit coupling. The common cell stands for a twisted or incommensurate stack, on which the spacing and binding depend. The sheets' mixing of states and screening of each other are left out, as are excitons, and an alloy is one ordered cell. The check against measurements used only VASP, with spin–orbit shifts from r²SCAN, so the steps in our DFT code are untested against measurement.", "check_against_measurements": {"summary": "No barrier for electrons was scored against a measurement in this family. Five between dichalcogenides of Mo, W or Pt were missed by 0.07 eV on average (Baranowski 2017, Li 2021, Catanzaro 2023, Zhao 2024, Zhang 2025). The one that was found for another sheet, from MoS₂ into BN, is converted from two measurements for holes that disagree (Xing 2020, Huberich 2026), and the calculation is 1.3 eV under their mean. The barrier for holes failed its check, mostly through doubtful measurements that it missed by up to 2.8 eV, as from WSe₂ into SnS₂ (Zribi 2019). It was 0.4 to 0.5 eV too small into BN from three dichalcogenides (Ulstrup 2019, Sushko 2020, Magorrian 2022), and 0.4 too large from MoSe₂ into PbI₂ (Xiao 2020). From WS₂ into GaS it is 0.97 eV, against 0.58 for stoichiometric GaS and 0.92 for a sulphur-poor film (Lu 2021). The least change below is a guess from those misses. No binding energy was checked.", "properties": {"barrier for electrons": {"bar": "unchecked", "least_change_taken_as_resolved": "0.6 eV"}}, "failed": {"barrier for holes": "an error in a change of 1.12 eV, against a bar of 0.35 and 1.07 for predicting no change, mostly through three doubtful measurements among nine"}}, "caution": "Some of these results are doubtful; see the notes after them.", "first": {"name": "BiTeBr", "formula": "BiTeBr", "structure_type": "octahedra, like CdI₂", "edges_against_the_facing_vacuum_eV": {"r2SCAN": {"valence": -6.791, "conduction": -4.794}, "HSE06": {"valence": -7.059, "conduction": -4.787}, "HSE06_with_spin_orbit_shift": {"valence": -6.918, "conduction": -5.692}}, "edges_in_this_cell's_zone": ["0.24 Å⁻¹ from Γ", "Γ"], "gap_eV": 1.226, "least_direct_gap_eV": 1.325, "vacuum_rise_from_far_to_facing_side_eV": 1.069, "before_relaxing": {"symbols": ["Br", "Bi", "Te"], "cell": [[4.0326, 0.0, 0.0], [-2.0163, 3.492334, 0.0], [0.0, 0.0, 17.483081]], "positions": [[0.0, 2.328223, 7.0], [0.0, 0.0, 8.591157], [2.0163, 1.164111, 10.483081]]}, "relaxed": {"symbols": ["Br", "Bi", "Te"], "cell": [[4.280194, 0.0, 0.0], [-2.140097, 3.706757, 0.0], [0.0, 0.0, 17.579722]], "positions": [[-0.0, 2.471171, 7.0], [-0.0, 0.0, 8.828595], [2.140097, 1.235586, 10.579722]]}}, "second": {"name": "SnS2", "formula": "SnS2", "structure_type": "octahedra, like CdI₂", "edges_against_the_facing_vacuum_eV": {"r2SCAN": {"valence": -7.094, "conduction": -5.125}, "HSE06": {"valence": -7.396, "conduction": -4.936}, "HSE06_with_spin_orbit_shift": {"valence": -7.391, "conduction": -4.934}}, "edges_in_this_cell's_zone": ["0.28 Å⁻¹ from Γ", "M"], "gap_eV": 2.457, "least_direct_gap_eV": 2.74, "vacuum_rise_from_far_to_facing_side_eV": 0.0, "before_relaxing": {"symbols": ["S", "Sn", "S"], "cell": [[3.4892, 0.0, 0.0], [-1.7446, 3.021736, 0.0], [0.0, 0.0, 16.753491]], "positions": [[-0.0, 2.014491, 7.0], [0.0, 0.0, 8.376745], [1.7446, 1.007245, 9.753491]]}, "relaxed": {"symbols": ["S", "Sn", "S"], "cell": [[3.656027, 0.0, 0.0], [-1.828014, 3.166213, 0.0], [0.0, 0.0, 16.933342]], "positions": [[-0.0, 2.110808, 7.0], [-0.0, 0.0, 8.466671], [1.828014, 1.055404, 9.933342]]}}, "alignment": "type I, with both carriers lowest in BiTeBr", "barriers_from_first_into_second_eV": {"electron": 0.771, "hole": 0.461}, "stack": {"principal_strains": [[-0.0068, -0.0068], [0.007, 0.007]], "spacing_A": 3.417, "rigid_binding_meV_per_A2": 10.16, "rise_of_second_sheet_by_the_dipole_eV": 0.012, "before_relaxing": {"symbols": ["Br", "Bi", "Te", "Br", "Bi", "Te", "Br", "Bi", "Te", "S", "Sn", "S", "S", "Sn", "S", "S", "Sn", "S", "S", "Sn", "S"], "cell": [[7.36296, 0.0, 0.0], [3.681479, 6.376509, 0.0], [0.0, 0.0, 23.888064]], "positions": [[2.45432, 0.0, 10.579722], [0.0, 0.0, 8.751127], [4.90864, 4.251006, 7.0], [6.135799, 2.125503, 10.579722], [3.68148, 2.125503, 8.751127], [4.90864, 0.0, 7.0], [2.454319, 4.251006, 10.579722], [7.362959, 4.251006, 8.751127], [1.22716, 2.125503, 7.0], [3.991479, 2.295503, 16.888064], [2.15074, 3.358255, 15.421393], [2.150739, 1.232751, 13.954722], [7.672959, 2.295503, 16.888064], [5.83222, 3.358255, 15.421393], [5.832219, 1.232751, 13.954722], [5.832219, 5.483758, 16.888064], [0.31, 0.17, 15.421393], [3.991479, 4.421006, 13.954722], [9.513698, 5.483758, 16.888064], [3.99148, 0.17, 15.421393], [7.672959, 4.421006, 13.954722]]}, "relaxed": {"symbols": ["Br", "Bi", "Te", "Br", "Bi", "Te", "Br", "Bi", "Te", "S", "Sn", "S", "S", "Sn", "S", "S", "Sn", "S", "S", "Sn", "S"], "cell": [[7.36296, 0.0, 0.0], [3.681479, 6.376509, 0.0], [0.0, 0.0, 23.94294]], "positions": [[2.458427, -0.012974, 10.61181], [0.00033, -0.001065, 8.764171], [4.906167, 4.251146, 7.000288], [6.140642, 2.140242, 10.601913], [3.681045, 2.125894, 8.761961], [4.910394, 0.002134, 7.0], [9.808717, 4.248653, 10.61745], [7.362609, 4.250747, 8.769891], [1.22773, 2.122472, 7.000106], [3.992369, 2.297764, 16.942511], [2.150759, 3.359597, 15.482585], [2.147311, 1.242584, 14.029716], [7.671316, 2.297994, 16.942602], [5.832773, 3.359218, 15.483557], [5.828957, 1.221569, 14.035742], [5.834349, 5.486772, 16.942935], [0.31058, 0.169592, 15.486665], [3.99914, 4.420976, 14.024972], [9.514189, 5.479455, 16.94294], [3.990508, 0.169226, 15.485222], [7.670156, 4.420078, 14.020468]]}}, "notes_on_the_results": {"warnings": ["One barrier is too near zero for this method to settle the type of alignment."]}, "run_times": ["HSE06 bands of a free sheet in our DFT code, on 12×12 k-points (3 atoms): 24 s on 16 vCPUs (Intel Xeon).", "HSE06 bands of a free sheet with spin–orbit coupling in our DFT code, on 12×12 k-points (3 atoms): 322 s on 16 vCPUs (AMD EPYC).", "r²SCAN bands of a free sheet with spin–orbit coupling in our DFT code, on 24×24 k-points (3 atoms): 55 s on 16 vCPUs (Intel Xeon).", "single point in r²SCAN+rVV10, in our DFT code, 3 runs (9 to 21 atoms): 7 to 35 s each on 8 vCPUs (AMD EPYC, Intel Xeon)."]}